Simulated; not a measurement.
{"formula": "Sr2IrZn3", "space_group": "Fmmm", "property": "Bader charges", "method": {"name": "r²SCAN, with Bader's analysis of the density", "program": "our DFT code", "known_error": "In our tests on over 100 crystals, our DFT code's and VASP's mean charges of an element differed by 0.01 e in the median, and by about 0.3 e at most, in perchlorates, where our DFT code's match a calculation with all the electrons."}, "notes": ["Sites are numbered by element in the order of the structure's list, and are given only where an element's atoms differ by 0.05 e or more.", "A Bader charge is not an oxidation state: in a salt it's usually smaller, and in an alloy it also counts how the atoms share the space.", "Our own script averages the atoms' charges, and gives any maximum of the density on a bond between two like atoms of a non-metal or metalloid to those atoms.", "Electrons between the atoms, as in an electride, count as an atom's unless the density has a maximum there.", "The values leave out spin–orbit coupling."], "values": {"mean_charges_e": {"Sr": 1.36, "Ir": -1.58, "Zn": -0.38}, "charges_of_unlike_sites_e": {"Zn1": -0.32, "Zn2": -0.41}, "mean_basin_volumes_Å3": {"Sr": 19.9, "Ir": 33.6, "Zn": 23.5}}, "structure": {"cell": {"a": 8.727, "b": 8.838, "c": 14.916}, "sites": [["Sr", "8f", 0.25, 0.25, 0.25], ["Sr", "8g", 0.2428, 0, 0], ["Ir", "8i", 0, 0, 0.1616], ["Zn", "8i", 0, 0, 0.3272], ["Zn", "16m", 0, 0.2479, 0.0856]], "relaxed_in": "r²SCAN", "starting_structure": "a calculated one from the Alexandria database"}, "ground_state": {"method": "r²SCAN", "program": "our DFT code", "energy_above_hull_meV_per_atom": 67, "magnetic_order": "none"}, "run_times": {"this_property": ["Our DFT code, r²SCAN single point with Bader charges (12 atoms, 360 k-points): 32 s on 16 vCPUs (Intel Xeon)."]}}